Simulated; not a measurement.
{"reaction": "[Ru(H₂O)₆]³⁺ + C₁₀H₁₂N₂O₈⁴⁻ ⇌ [Ru(C₁₀H₁₂N₂O₈)(H₂O)]⁻ + 5 H₂O", "what": "Binding of C₁₀H₁₂N₂O₈⁴⁻, to give Ru(III) with 1 × ethylenediaminetetraacetate, at a net charge of −1", "ligand": {"name": "ethylenediaminetetraacetate", "as_a_neutral_molecule": "C₁₀H₁₆N₂O₈", "SMILES_without_its_movable_protons,_and_with_its_donors_numbered": "[O-:3]C(=[O:7])C[N:1](CC([O-:4])=[O:8])CC[N:2](CC([O-:5])=[O:9])CC([O-:6])=[O:10]"}, "about": "An equilibrium in water at 25 °C and infinite dilution, of the sort that decides what wet etches, cleans and polishes dissolve and keep in solution. A complex here has one central atom, and is given in its lowest form found, with whatever number of bound waters that has. Ions and ligands are crossed to fill series, so many of these species would really precipitate, polymerise or react further, or form too slowly to be seen, and none of that is considered.", "series": ["Binding of C₁₀H₁₂N₂O₈⁴⁻, to give M(III) with 1 × ethylenediaminetetraacetate, at a net charge of −1", "Binding of L, with a charge of −4, to give Ru(III) with 1 × L, at a net charge of −1", "Binding of C₁₀H₁₂N₂O₈⁴⁻, to give Ru(III) with n × ethylenediaminetetraacetate, at a net charge of +3 − 4n"], "method": {"solvent": "There are two models of the water, both inside a continuum. The fuller one gives each solute 12 explicit outer waters, beyond any that are bound to its centre. The other has no outer waters. The continuum has no hydrogen bonds, and hydrates small or highly charged ions too weakly, so without outer waters a reaction that neutralises charge is often too favourable by many powers of ten.", "structures": "The learned potential OrbMol-v2, with a cheap continuum and corrections from DFT, searched the number of bound waters, the donors, the protons' places, the shape and the conformation. The lowest forms were then relaxed in B3LYP-D4 by PySCF, in C-PCM water with SMD's radii, with def2-SVP on H to F, def2-TZVP on heavier atoms (less the main groups' f functions), and diffuse functions on N, chalcogens and halogens. They were ranked by their free energy in ωB97M-V, the main method, less 8 kJ/mol for each bound water, which is our estimate of its gain from outer waters. The lowest was given outer waters, as were any close second and any likely form with one or two more bound waters, which may last only among outer ones. The lowest of those was then taken, by that method and the potential's vibrations, or by DFT's own where those were in doubt. It's used in every method. The model with no outer waters uses the form from which that cluster was begun, which needn't be its own lowest. Except under its clusters, a species is described below as it is with no outer waters.", "outer_waters": "The learned potential searched about 250 arrangements of the outer waters on that form, and B3LYP-D4 relaxed the whole of the likeliest cluster in which the solute keeps its protons and ligands. Its vibrations are from one-sided differences of DFT's forces, less the potential's estimate of their anharmonic error. A solute X has the chemical potential of X(H₂O)₁₂, less that of (H₂O)₁₂ at a twelfth of the liquid's concentration. One minimum so stands for the liquid's many arrangements. Bound waters may come off as it relaxes, which leaves more than 12 outer ones, and those further ones are subtracted at water's own chemical potential. The solute's conformation isn't searched again among the waters, so it may keep an inner hydrogen bond that they would really open. A free ligand, or an ion with only water's ligands, usually has the mean of two or three independent searches. Any CCSD(T) value with outer waters is ωB97M-V's, plus what CCSD(T) changes in the reaction without them, in which each proton is for this counted as H₃O⁺ less H₂O. There is none if a species has another form among the waters.", "free_energies": "All methods share the terms for nuclear motion: a rigid rotor with B3LYP-D4's unscaled harmonic vibrations, from differences of its forces, with Grimme's free-rotor entropy for modes under about 100 cm⁻¹. Small imaginary wavenumbers, which waters' nearly free turns often give, count as real. The terms include the spin's multiplicity and the symmetry number, which for a complex and its clusters is that of its donors on the nearest ideal polyhedron, halved if it's chiral and its ligand isn't. A linear complex has the whole molecule's, if that is larger. Other forms, conformers and orbital degeneracy aren't counted. Solutes are at 1 mol/L, and water is the pure liquid.", "stand_ins": "So it searched again, with a closed-shell element standing in for the centre, for the forms and outer waters of [Ru(C₁₀H₁₂N₂O₈)(H₂O)]⁻. DFT relaxed both results with the real element, and the second was taken if it was clearly lower or a new form.", "energies": "Final energies are single points by PySCF, in the def2-TZVPD basis with density fitting, in SMD's continuum of water at 25 °C, with SMD18's radii for Br and I and at least 2 Å for each metal. Elements past Kr have def2's scalar-relativistic core potentials, and there is no other relativity, no spin–orbit coupling and no counterpoise correction. The second continuum is C-PCM, with 1.2 times the van der Waals radii (1.32 Å for H, and at least 2.4 Å for metals) and no surface tensions. The values in a vacuum are on the same structures. There most ions with two or more negative charges don't bind their last electrons, which only the basis holds in. Open shells are unrestricted. Several fillings of the centre's open shell were tried where its levels lie close.", "water": "With outer waters, a water molecule's chemical potential is the step from (H₂O)₁₂ to (H₂O)₁₃, by the means of about 16 searches of each. Without them, it's that of one molecule in the continuum, at 55.34 mol/L.", "properties": "Charges, spins and Wiberg's bond orders are of ωB97M-V's orbitals in SMD, in intrinsic atomic orbitals that are built on the free atoms' Hartree–Fock orbitals. The frontier levels are that calculation's too, where the lowest empty one is often a diffuse state, and the dipole is about the centre of mass.", "tests": "Of 464 species that were searched again with twice the starts, 13 came out over 14 kJ/mol lower with outer waters, which is 2.5 powers of ten in a constant, and 13 as much higher. The largest fall was 25 kJ/mol. Of 925 searches of outer waters on ions that had several, 1 ended over 25 kJ/mol above their middle one, or the lower of two. Such a stray is left out, but wouldn't be noticed in a complex with a ligand, which nearly always has only one. In 189 reactions with no outer waters, ωB97M-V/def2-QZVPPD was 2.9 kJ/mol from the main method on average (4.2% of their free energies' mean size). In 189 reactions with no outer waters, ωB97M-V by Psi4 was 0.9 kJ/mol from the main method on average (1.3% of their free energies' mean size).", "runs": "The runs below include those on rival forms, whose warnings needn't apply to the forms that are used."}, "doubts": ["Some of these results are doubtful; see the notes after them."], "results": [{"model": "with 12 outer waters", "equation": "[Ru(H₂O)₆]³⁺ + C₁₀H₁₂N₂O₈⁴⁻ ⇌ [Ru(C₁₀H₁₂N₂O₈)(H₂O)]⁻ + 5 H₂O", "known_error": "Against 553 binding constants that were measured, or follow from measured constants, ωB97M-V's values with 12 outer waters were 2.5 powers of ten off on average (50% of their mean size), with a mean error of +1.8. The other methods' average misses were: PBE0-D3(BJ) 3.3, r²SCAN-D4 2.9, CCSD(T) 2.5 (on 131). Between like-charged cases that differ only in the ion or the ligand, the 2741 changes were off by 67% of their measured mean size, and 92% of the 1754 of a power of ten or more had the right sign. Within one oxidation state, the 2708 changes were off by 67% of their measured mean size, and 92% of the 1736 of a power of ten or more had the right sign. The check of ωB97M-V, whose marks were 2 powers of ten, 50% and 85%, was missed. For the 80 with a ligand that we class, like this one, as binding by three or more donors, the mean error was +6.2, with a standard deviation of 4.0. For the 6 with this case's charges, the mean error was +11.4, with a standard deviation of 2.8. For the 21 with this ligand, the mean error was +11.7, with a standard deviation of 2.4. Too few have this ion to give an error for those.", "scatter": "Independent searches of one solute's outer waters scatter by about 6 kJ/mol, which here is a standard deviation of about 1.3 in the value.", "log₁₀ K of binding": {"ωB97M-V": 42.8, "PBE0-D3(BJ)": 47.4, "r²SCAN-D4": 47.4}, "agreement": "The 3 methods agree in sign, and span 4.6, or 11% of ωB97M-V's value. They share the structures and the model of the water, whose errors aren't in that spread."}, {"model": "with no outer waters", "equation": "[Ru(H₂O)₆]³⁺ + C₁₀H₁₂N₂O₈⁴⁻ ⇌ [Ru(C₁₀H₁₂N₂O₈)(H₂O)]⁻ + 5 H₂O", "known_error": "Against 553 binding constants that were measured, or follow from measured constants, ωB97M-V's values with no outer waters were 9.3 powers of ten off on average (185% of their mean size), with a mean error of +9.3. The other methods' average misses were: PBE0-D3(BJ) 10.0, r²SCAN-D4 10.1, LC-ωPBE-D3(BJ) 10.4, CCSD(T) 9.1 (on 188). Between like-charged cases that differ only in the ion or the ligand, the 2741 changes were off by 121% of their measured mean size, and 93% of the 1754 of a power of ten or more had the right sign. Within one oxidation state, the 2708 changes were off by 120% of their measured mean size, and 93% of the 1736 of a power of ten or more had the right sign. The check of ωB97M-V, whose marks were 2 powers of ten, 50% and 85%, was missed. For the 80 with a ligand that we class, like this one, as binding by three or more donors, the mean error was +16.8, with a standard deviation of 9.9. For the 6 with this case's charges, the mean error was +37.6, with a standard deviation of 11.6. For the 21 with this ligand, the mean error was +27.0, with a standard deviation of 9.8. Too few have this ion to give an error for those.", "log₁₀ K of binding": {"ωB97M-V": 74.4, "PBE0-D3(BJ)": 77.8, "r²SCAN-D4": 78.5, "LC-ωPBE-D3(BJ)": 77.7}, "agreement": "The 4 methods agree in sign, and span 4.1, or 6% of ωB97M-V's value. They share the structures and the model of the water, whose errors aren't in that spread.", "in_another_continuum": {"ωB97M-V in C-PCM": 99.8}}], "free_energy's_parts_kJ_per_mol": {"ωB97M-V energy in a vacuum": -4201.7, "ωB97M-V SMD solvation": 3871.7, "B3LYP-D4 nuclear motion, with spin and symmetry": -94.5, "total with no outer waters": -424.5, "ωB97M-V change to the model with outer waters": 180.0, "total with 12 outer waters": -244.4}, "species": [{"species": "[Ru(H₂O)₆]³⁺", "spin": "doublet", "spins_tried": ["doublet"], "ωB97M-V_⟨S²⟩": 0.752, "coordination_number": 6, "shape": "octahedral", "bonds_to_the_centre": [{"donor": "H₂O", "B3LYP-D4_lengths_Å": [2.025, 2.026, 2.033, 2.034, 2.084, 2.084], "ωB97M-V_bond_orders": [0.41, 0.41, 0.41, 0.41, 0.35, 0.35]}], "ωB97M-V_charges_e": {"Ru": 1.47, "H₂O, on average": 0.26}, "ωB97M-V_spin_on_the_centre": 0.92, "most_positive_proton": {"on": "O", "ωB97M-V_charge_e": 0.459, "B3LYP-D4_bond_length_Å": 0.975}, "ωB97M-V_levels_eV": {"highest filled": -10.667, "lowest empty": -1.834}, "ωB97M-V_dipole_D": 0.03, "ωB97M-V_SMD_solvation_energy_kJ_per_mol": -1990.6, "B3LYP-D4_zero_point_energy_kJ_per_mol": 409.2, "symmetry_number": 24, "searched": {"relaxations by the learned potential": 396, "constitutions ranked by DFT": 6, "forms that DFT began to relax": 10}, "its_clusters_with_outer_waters": [{"hydrogen_bonds_given_to_the_outer_waters": 12, "hydrogen_bonds_taken_from_them": 2, "ωB97M-V_charge_on_them_e": 0.99, "B3LYP-D4_bonds_to_the_centre_Å": {"H₂O": [2.018, 2.02, 2.039, 2.05, 2.105, 2.11]}, "ωB97M-V_chemical_potential_less_that_with_no_outer_waters_kJ_per_mol": -108.7}, {"hydrogen_bonds_given_to_the_outer_waters": 12, "hydrogen_bonds_taken_from_them": 2, "ωB97M-V_charge_on_them_e": 0.98, "B3LYP-D4_bonds_to_the_centre_Å": {"H₂O": [2.026, 2.027, 2.041, 2.057, 2.096, 2.103]}, "ωB97M-V_chemical_potential_less_that_with_no_outer_waters_kJ_per_mol": -104.3}, {"hydrogen_bonds_given_to_the_outer_waters": 12, "hydrogen_bonds_taken_from_them": 2, "ωB97M-V_charge_on_them_e": 1.02, "B3LYP-D4_bonds_to_the_centre_Å": {"H₂O": [2.021, 2.027, 2.031, 2.058, 2.094, 2.121]}, "ωB97M-V_chemical_potential_less_that_with_no_outer_waters_kJ_per_mol": -104.6}]}, {"species": "C₁₀H₁₂N₂O₈⁴⁻", "spin": "singlet", "ωB97M-V_most_negative_donor's_charge_e": -0.8, "ωB97M-V_levels_eV": {"highest filled": -7.867, "lowest empty": 1.064}, "ωB97M-V_dipole_D": 9.21, "ωB97M-V_SMD_solvation_energy_kJ_per_mol": -2376.1, "B3LYP-D4_zero_point_energy_kJ_per_mol": 605.6, "symmetry_number": 1, "searched": {"relaxations by the learned potential": 352, "constitutions ranked by DFT": 1, "forms that DFT began to relax": 5}, "its_clusters_with_outer_waters": [{"hydrogen_bonds_given_to_the_outer_waters": 0, "hydrogen_bonds_taken_from_them": 13, "ωB97M-V_charge_on_them_e": -1.1, "ωB97M-V_chemical_potential_less_that_with_no_outer_waters_kJ_per_mol": -44.9}, {"hydrogen_bonds_given_to_the_outer_waters": 0, "hydrogen_bonds_taken_from_them": 13, "ωB97M-V_charge_on_them_e": -1.1, "ωB97M-V_chemical_potential_less_that_with_no_outer_waters_kJ_per_mol": -43.7}, {"hydrogen_bonds_given_to_the_outer_waters": 0, "hydrogen_bonds_taken_from_them": 13, "ωB97M-V_charge_on_them_e": -1.13, "ωB97M-V_chemical_potential_less_that_with_no_outer_waters_kJ_per_mol": -47.0}]}, {"species": "[Ru(C₁₀H₁₂N₂O₈)(H₂O)]⁻", "spin": "doublet", "spins_tried": ["doublet"], "ωB97M-V_⟨S²⟩": 0.753, "coordination_number": 6, "shape": "octahedral", "opposite_each_other": ["H₂O and amine N of C₁₀H₁₂N₂O₈", "amine N of C₁₀H₁₂N₂O₈ and carboxyl O of C₁₀H₁₂N₂O₈", "carboxyl O of C₁₀H₁₂N₂O₈ and carboxyl O of C₁₀H₁₂N₂O₈"], "bonds_to_the_centre": [{"donor": "carboxyl O of C₁₀H₁₂N₂O₈", "B3LYP-D4_lengths_Å": [1.998, 2.029, 2.049], "ωB97M-V_bond_orders": [0.47, 0.44, 0.39]}, {"donor": "amine N of C₁₀H₁₂N₂O₈", "B3LYP-D4_lengths_Å": [2.064, 2.156], "ωB97M-V_bond_orders": [0.44, 0.39]}, {"donor": "H₂O", "B3LYP-D4_lengths_Å": [2.139], "ωB97M-V_bond_orders": [0.29]}], "ωB97M-V_charges_e": {"Ru": 1.23, "C₁₀H₁₂N₂O₈": -2.3, "H₂O": 0.07}, "ωB97M-V_spin_on_the_centre": 0.92, "most_positive_proton": {"on": "O", "ωB97M-V_charge_e": 0.421, "B3LYP-D4_bond_length_Å": 0.97}, "ωB97M-V_levels_eV": {"highest filled": -8.968, "lowest empty": -0.774}, "ωB97M-V_dipole_D": 15.97, "ωB97M-V_SMD_solvation_energy_kJ_per_mol": -341.0, "B3LYP-D4_zero_point_energy_kJ_per_mol": 697.4, "symmetry_number": 0.5, "searched": {"relaxations by the learned potential": 2556, "constitutions ranked by DFT": 103, "forms that DFT began to relax": 26}, "other_forms": [{"form": "[Ru(C₁₀H₁₂N₂O₈)]⁻", "spin": "doublet", "shape": "octahedral", "donors": {"carboxyl O of C₁₀H₁₂N₂O₈": 4, "amine N of C₁₀H₁₂N₂O₈": 2}, "free_energy_above_it_with_no_outer_waters_kJ_per_mol": {"ωB97M-V": -17.7, "PBE0-D3(BJ)": -14.4, "r²SCAN-D4": -14.8, "LC-ωPBE-D3(BJ)": -18.5}}, {"form": "[Ru(C₁₀H₁₂N₂O₈)(H₂O)₂]⁻", "spin": "doublet", "shape": "octahedral", "donors": {"carboxyl O of C₁₀H₁₂N₂O₈": 2, "amine N of C₁₀H₁₂N₂O₈": 2, "H₂O": 2}, "free_energy_above_it_with_no_outer_waters_kJ_per_mol": {"ωB97M-V": 32.7, "PBE0-D3(BJ)": 32.8, "r²SCAN-D4": 31.3, "LC-ωPBE-D3(BJ)": 35.2}}], "B3LYP-D4_harmonic_wavenumbers_cm⁻¹": "34 48 52 72 80 117 129 142 159 180 198 199 202 240 252 276 302 310 321 346 362 374 386 393 413 432 445 462 478 499 526 546 560 567 586 619 633 674 715 746 750 754 769 835 885 926 928 931 946 964 969 981 996 1007 1043 1060 1077 1094 1102 1114 1174 1236 1268 1286 1295 1301 1311 1324 1332 1346 1349 1356 1364 1383 1392 1402 1416 1425 1431 1443 1451 1472 1478 1587 1609 1652 1673 1687 2818 3062 3073 3082 3083 3086 3091 3130 3140 3145 3149 3150 3154 3787", "B3LYP-D4_atoms_Å": "Ru 0.000 0.000 0.000; O 2.105 -3.023 3.384; C 1.467 -2.091 2.847; O 0.278 -1.769 3.144; C 2.249 -1.354 1.748; N 1.774 -0.034 1.224; C 1.577 0.939 2.339; C 0.550 2.013 2.015; O -0.267 1.736 1.056; O 0.497 3.049 2.686; C 2.861 0.444 0.283; C 2.353 1.450 -0.731; N 1.188 0.860 -1.453; C 0.325 1.875 -2.117; C -1.127 1.397 -2.184; O -1.496 0.565 -1.249; O -1.896 1.833 -3.037; C 1.597 -0.215 -2.417; C 1.163 -1.615 -2.006; O 0.391 -1.708 -0.959; O 1.520 -2.590 -2.663; H 3.271 -1.211 2.133; H 2.317 -2.040 0.893; H 1.174 0.400 3.207; H 2.534 1.393 2.631; H 3.251 -0.442 -0.234; H 3.685 0.874 0.869; H 3.157 1.703 -1.439; H 2.019 2.378 -0.253; H 0.325 2.787 -1.503; H 0.700 2.130 -3.118; H 2.687 -0.206 -2.557; H 1.147 -0.016 -3.399; O -1.341 -0.896 1.405; H -1.802 -1.660 1.025; H -0.745 -1.263 2.142", "forms_compared_with_outer_waters": {"about": "Each is from its own search, and as DFT left it. Their free energies are by ωB97M-V and the learned potential's vibrations, and are unsure by about 10 kJ/mol. ", "forms": [{"form": "[Ru(C₁₀H₁₂N₂O₈)(H₂O)]⁻", "spin": "doublet", "shape": "octahedral", "donors": {"amine N of C₁₀H₁₂N₂O₈": 2, "carboxyl O of C₁₀H₁₂N₂O₈": 3, "H₂O": 1}, "free_energy_kJ_per_mol": 0}, {"form": "[Ru(C₁₀H₁₂N₂O₈)]⁻", "spin": "doublet", "shape": "octahedral", "donors": {"carboxyl O of C₁₀H₁₂N₂O₈": 4, "amine N of C₁₀H₁₂N₂O₈": 2}, "free_energy_kJ_per_mol": 9}, {"form": "[Ru(C₁₀H₁₂N₂O₈)(H₂O)]⁻", "spin": "doublet", "shape": "capped octahedral", "donors": {"carboxyl O of C₁₀H₁₂N₂O₈": 4, "amine N of C₁₀H₁₂N₂O₈": 2, "H₂O": 1}, "free_energy_kJ_per_mol": 28}]}, "its_clusters_with_outer_waters": [{"hydrogen_bonds_given_to_the_outer_waters": 1, "hydrogen_bonds_taken_from_them": 8, "ωB97M-V_charge_on_them_e": -0.39, "B3LYP-D4_bonds_to_the_centre_Å": {"carboxyl O of C₁₀H₁₂N₂O₈": [2.004, 2.027, 2.04], "amine N of C₁₀H₁₂N₂O₈": [2.067, 2.157], "H₂O": [2.117]}, "ωB97M-V_chemical_potential_less_that_with_no_outer_waters_kJ_per_mol": -16.2}], "the_first_cluster's_B3LYP-D4_atoms_Å": "Ru 0.000 0.000 0.000; O 1.632 -1.925 4.077; C 1.073 -1.014 3.416; O -0.128 -0.651 3.564; C 1.989 -0.335 2.391; N 1.437 0.690 1.452; C 0.838 1.843 2.194; C -0.360 2.449 1.488; O -0.826 1.802 0.480; O -0.868 3.495 1.921; C 2.603 1.152 0.603; C 2.154 1.739 -0.720; N 1.302 0.735 -1.428; C 0.432 1.329 -2.480; C -0.855 0.521 -2.648; O -1.261 -0.122 -1.582; O -1.485 0.536 -3.700; C 2.105 -0.408 -1.975; C 1.851 -1.732 -1.273; O 0.913 -1.746 -0.369; O 2.493 -2.736 -1.575; H 2.810 0.129 2.964; H 2.431 -1.133 1.782; H 0.469 1.489 3.164; H 1.595 2.618 2.381; H 3.243 0.278 0.428; H 3.196 1.887 1.167; H 3.031 2.000 -1.332; H 1.555 2.647 -0.579; H 0.128 2.334 -2.154; H 0.962 1.420 -3.438; H 3.179 -0.182 -1.926; H 1.860 -0.555 -3.036; O -1.445 -0.765 1.345; H -1.793 -1.680 1.163; H -1.046 -0.762 2.258; O -2.050 -2.346 4.622; H -1.395 -1.670 4.331; H -1.510 -3.167 4.593; O -3.930 0.435 1.687; H -3.015 0.138 1.497; H -3.854 1.402 1.854; O -1.190 -4.225 -2.427; H -0.484 -3.849 -2.974; H -0.803 -4.280 -1.521; O -3.069 -2.267 -1.740; H -2.448 -2.954 -2.077; H -2.522 -1.453 -1.715; O 0.928 -5.465 2.233; H 0.470 -5.052 1.454; H 0.950 -6.418 2.060; O -3.637 3.209 2.067; H -2.675 3.382 1.946; H -4.065 3.668 1.329; O -0.291 -4.153 0.212; H 0.215 -3.319 0.079; H -1.158 -3.850 0.566; O -4.237 -2.112 2.935; H -4.233 -1.173 2.655; H -3.475 -2.194 3.561; O 0.057 -4.193 4.570; H 0.282 -4.724 3.774; H 0.615 -3.388 4.479; O 3.174 -3.813 2.666; H 2.723 -3.099 3.165; H 2.455 -4.456 2.484; O -2.714 -3.063 0.856; H -3.038 -2.781 -0.035; H -3.395 -2.822 1.531; O 4.412 -2.645 -3.604; H 3.968 -2.969 -4.402; H 3.720 -2.676 -2.907"}], "notes_on_the_results": {"doubts": ["[Ru(C₁₀H₁₂N₂O₈)(H₂O)]⁻: In a cluster with outer waters: It has an imaginary wavenumber of 103i cm⁻¹, which was counted as real, so it may not be a minimum."]}, "run_times": ["a search by a learned potential (OrbMol-v2, with a cheap continuum), with single points by B3LYP-D4 in C-PCM water in PySCF, 3 runs (3 to 19 atoms): 18 to 195 s each on 8 vCPUs (AMD EPYC).", "relaxation of the likeliest forms by B3LYP-D4 in C-PCM water, in PySCF, 2 runs (19 atoms): 747 to 863 s each on 8 vCPUs (AMD EPYC).", "a search by a learned potential (OrbMol-v2, with a cheap continuum), with single points and forces by B3LYP-D4 in C-PCM water in PySCF (19 atoms): 160 s on 8 vCPUs (Intel Xeon).", "relaxation of the likeliest forms by B3LYP-D4 in C-PCM water, in PySCF (3 atoms): 17 s on 4 vCPUs (AMD EPYC).", "vibrations by B3LYP-D4 in C-PCM water, in PySCF (3 atoms): 5 s on 4 vCPUs (AMD EPYC).", "def2-TZVPD single points in PySCF, in four functionals in SMD water, and in ωB97M-V also in C-PCM and a vacuum, 5 runs (3 to 19 atoms): 11 to 653 s each on 4 vCPUs (AMD EPYC, Intel Xeon).", "vibrations by B3LYP-D4 in C-PCM water, in PySCF (19 atoms): 388 s on 16 vCPUs (AMD EPYC).", "a search of outer waters by a learned potential (OrbMol-v2, with a cheap continuum), 9 runs (55 to 72 atoms): 809 to 1,854 s each on 32 vCPUs (AMD EPYC, Intel Xeon).", "relaxation with outer waters by B3LYP-D4 in C-PCM water, in PySCF, 3 runs (55 atoms): 1,300 to 1,447 s each on 16 vCPUs (AMD EPYC, Intel Xeon).", "def2-TZVPD single points in PySCF, in three functionals in SMD water, 3 runs (55 atoms): 1,145 to 2,246 s each on 16 vCPUs (AMD EPYC).", "vibrations with outer waters by B3LYP-D4 in C-PCM water, in PySCF, 33 runs (55 to 72 atoms): 1,477 to 5,006 s each on 32 vCPUs (AMD EPYC, Intel Xeon).", "a search by a learned potential (OrbMol-v2, with a cheap continuum), with single points by B3LYP-D4 in C-PCM water in PySCF, 3 runs (32 to 48 atoms): 749 to 2,052 s each on 16 vCPUs (AMD EPYC).", "relaxation of the likeliest forms by B3LYP-D4 in C-PCM water, in PySCF (32 atoms): 1,535 s on 16 vCPUs (AMD EPYC).", "def2-TZVPD single points in PySCF, in four functionals in SMD water, and in ωB97M-V also in C-PCM and a vacuum, 4 runs (32 atoms): 1,135 to 1,642 s each on 8 vCPUs (AMD EPYC).", "vibrations by B3LYP-D4 in C-PCM water, in PySCF, 7 runs (32 to 39 atoms): 958 to 2,208 s each on 32 vCPUs (AMD EPYC, Intel Xeon).", "relaxation with outer waters by B3LYP-D4 in C-PCM water, in PySCF, 9 runs (68 to 72 atoms): 1,056 to 8,197 s each on 32 vCPUs (AMD EPYC).", "def2-TZVPD single points in PySCF, in three functionals in SMD water, 6 runs (68 to 72 atoms): 1,332 to 2,230 s each on 60 vCPUs (Intel Xeon).", "relaxation of the likeliest forms by B3LYP-D4 in C-PCM water, in PySCF, 3 runs (39 atoms): 3,253 to 3,450 s each on 32 vCPUs (AMD EPYC).", "a search by a learned potential (OrbMol-v2, with a cheap continuum), with single points and forces by B3LYP-D4 in C-PCM water in PySCF, 2 runs (45 atoms): 3,584 to 3,898 s each on 16 vCPUs (AMD EPYC).", "a search by a learned potential (OrbMol-v2, with a cheap continuum and a closed-shell stand-in for the centre), with single points by B3LYP-D4 in C-PCM water in PySCF (45 atoms): 1,445 s on 16 vCPUs (AMD EPYC).", "a search by a learned potential (OrbMol-v2, with a cheap continuum and a closed-shell stand-in for the centre), with single points and forces by B3LYP-D4 in C-PCM water in PySCF, 2 runs (45 atoms): 3,115 to 4,112 s each on 16 vCPUs (AMD EPYC).", "def2-TZVPD single points in PySCF, in four functionals in SMD water, and in ωB97M-V also in C-PCM and a vacuum, 5 runs (33 to 39 atoms): 1,335 to 2,172 s each on 16 vCPUs (AMD EPYC, Intel Xeon).", "a search for forms with more bound waters by a learned potential (OrbMol-v2, with a cheap continuum), with single points by B3LYP-D4 in C-PCM water in PySCF (36 atoms): 330 s on 16 vCPUs (AMD EPYC).", "a search of outer waters by a learned potential (OrbMol-v2, with a cheap continuum), with a closed-shell stand-in for the centre, 3 runs (69 to 72 atoms): 1,296 to 2,457 s each on 32 vCPUs (AMD EPYC, Intel Xeon)."]}